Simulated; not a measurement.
{"formula": "Ca5MgTe6", "space_group": "C2/m", "property": "point defect", "of": {"defect": "Li on Ca's site", "site": ["Ca", "2a", 0, 0, 0]}, "method": {"name": "r²SCAN+rVV10 supercell at one k-point, searched from several starting structures in PBEsol, corrected for its size, and set against HSE06's band edges", "program": "VASP 6.6.1, with our DFT code for the band edges and the permittivity, and pydefect 0.10.1 for the correction", "known_error": "Twenty-four acceptors' levels were 0.26 eV from measured ones on average, and mostly too deep, and localised holes were up to 0.8 eV too deep; formation energies were 0.5 eV off for Schottky and Frenkel pairs, nearly all in halides, and a like calculation of neutral oxygen vacancies was 0.8 eV off."}, "notes": ["Only the nearest neighbours are listed, so longer bonds may be left out.", "The remaining notes are on the crystal's structure and ground state.", "The gap in r²SCAN+rVV10 is typically 20 to 30% too narrow, by our tests.", "With spin–orbit coupling a gap in r²SCAN+rVV10 is usually too narrow, so it needn't be nearer the real one than the gap without."], "caution": "Some of these results are doubtful; see the notes after them.", "values": {"host_band_gap_eV": 2.37, "stable_charges": [0, -1], "further_charges_may_be_stable": true, "transition_levels": [{"charges": "0/-1", "above_valence_band_eV": 0.16, "below_conduction_band_eV": 2.22}], "formation_energy_with_fermi_level_at_valence_band_top_eV": {"+1": 1.55, "0": 0.89, "-1": 1.05}, "formation_energy_with_fermi_level_in_mid_gap_eV": -0.13, "growth_for_these_energies": {"favours_the_defect": "most", "chemical_potentials_from_elements_at_0_K_eV": {"Li": -1.72, "Ca": -3.77}, "in_equilibrium_with": ["the phases into which the crystal would decompose, in its place", "solid CaTe from the Materials Project", "solid MgTe from the Materials Project", "solid Li₂Te from the Materials Project", "solid MgTe₂ from the Materials Project"]}, "unpaired_electrons": {"0": 1, "-1": 0}}, "structure": {"cell": {"a": 7.693, "b": 13.328, "c": 7.691, "beta": 109.49}, "sites": [["Ca", "2a", 0, 0, 0], ["Ca", "4g", 0, 0.3307, 0], ["Ca", "4h", 0, 0.166, 0.5], ["Mg", "2d", 0, 0.5, 0.5], ["Te", "4i", 0.2592, 0, 0.7438], ["Te", "8j", 0.2425, 0.3384, 0.7435]], "relaxed_in": "r²SCAN+rVV10", "starting_structure": "a calculated one from the Alexandria database"}, "ground_state": {"method": "r²SCAN+rVV10", "program": "our DFT code", "energy_above_hull_meV_per_atom": 21, "magnetic_order": "none"}, "repeats": [{"of": "the study of a defect", "report": ["With r²SCAN+rVV10, our DFT code recomputed the charge states that are stable or nearly so, on VASP's structures, with its own PAW files and elemental energies. The conditions of growth, the permittivity and HSE06's shift of the band edges weren't recomputed. Our DFT code's orbitals weren't examined, so VASP's runs decide which states count, and which of them move with a band edge. VASP's values are in brackets. Counting from the valence-band top, it has (0/−1) at 0.16 eV (0.16 eV). The defect's formation energy in mid-gap is −0.10 eV (−0.13 eV), and its emission peaks at 1.78 eV (1.78 eV). The band is 0.36 eV wide (0.36 eV) at 300 K, but that keeps the phonons' energy from VASP's forces. The light is that of the transition that was picked from VASP's levels, and its relaxation is 0.44 eV (0.43 eV).", "VASP finds no donor level, and the states that our DFT code repeated give none.", "The light's figures are only for information in both codes.", "The repeat doesn't remove any doubt that the notes give."], "run_times": {"this_calculation": ["Our DFT code, r²SCAN+rVV10 single point, 3 runs (48 atoms, 1 k-point): from 46 s to 49 s (charged cell) on 4 vCPUs (Intel Xeon), summing to 2.4 min.", "pydefect, finite-size charge corrections, 2 runs: 2 s each on 4 vCPUs (Intel Xeon).", "Our DFT code, r²SCAN+rVV10 single point with band energies, 2 runs (12 atoms, 4×4×4 k-mesh): 11 s (bands at 14 k-points) and 16 s (bands at 26 k-points) on 16 vCPUs (Intel Xeon).", "Our DFT code, r²SCAN+rVV10 single point with band energies (12 atoms, 4×4×4 k-mesh, bands at 4 k-points): 23 s on 4 vCPUs (Intel Xeon).", "Together these used 19 vCPU-minutes."]}}], "notes_on_the_results": {"notes": ["Charges from +1 to −1 were calculated, in a supercell of 48 atoms whose images lie 11.8 Å apart. There, at one mean-value k-point, away from Γ, VASP relaxed eleven defect structures with PBEsol, and then, with r²SCAN+rVV10, the best at each charge that the defect held. A relaxation stops, often at its first step in the second functional, once it is predicted to gain under 4 meV more in the first or 8 meV in the second, and that gain is counted. One that runs out of steps may have up to 50 meV left. The size correction (after Kumagai and Oba) uses a static permittivity of 13.2 to 13.5 by axis. Of three sites it is on the one that is lowest at a charge of −1, by 0.01 and 0.05 eV in PBEsol. Its other charges were started only there, and on another site its levels may differ.", "Aligned by the mean electrostatic potential, HSE06's valence-band top lies 0.24 eV below r²SCAN+rVV10's, and its conduction-band bottom 0.17 eV above r²SCAN+rVV10's, whose gap is 1.96 eV with the supercell's settings. These values leave out spin–orbit coupling, which narrows the ground state's gap by 0.27 eV. Unless it is said below, a deep level stays put while those edges move, so its depth changes by that edge's shift.", "At the level (0/−1) the hole is localised on a single Te (one with 4 Ca, 1 Li and 1 Mg neighbours). Its energy is taken from the orbital that it empties, in the distorted cell with that orbital filled, since r²SCAN would spread it out, and moves with the valence-band top from r²SCAN to HSE06. In our tests holes that spread this far over their neighbours came out 0.2 to 0.3 eV too deep in a cell of the usual size. So this acceptor may really be shallow. It isn't known whether the defect can turn positive, since no starting structure put a second hole into the first one's distortion.", "At a charge of −1, it has 6 Te at 3.08 to 3.30 Å, where Ca had 6 Te at 3.14 to 3.24 Å. At a charge of 0 the defect has the localised hole. 48% of its orbital is on one Te. The Te's bond to Mg, of 2.96 Å, lengthens by 0.43 Å, its 4 bonds to Ca, of 3.13 Å, lengthen by 0.04 Å, and its bond to Li, of 3.30 Å, lengthens by 0.28 Å.", "At a charge of +1 it or the atoms near it can rearrange, but the best such structure that was found misses being stable by 0.65 eV where it comes nearest: it has 5 Te at 2.79 to 3.31 Å, where Ca had 6 Te at 3.14 to 3.24 Å (of which 1 Te is now 3.47 Å away), and lies 0.5 Å off the site, and 2 Te atoms have moved 0.7 Å towards the defect's site, and two Te have formed a bond of 2.85 Å.", "These energies put the crystal 21 meV per atom above its competing phases of other formulas, which is within the functional's error, so it is taken as level with them, which narrows the chemical potentials' range or fixes them.", "The following capture's numbers are only for information, and aren't settled, since the carrier is loosely trapped, and in GaN such a one's emission came out 0.8 eV too low. At a charge of 0 the defect can capture an electron from the conduction-band bottom, which frees 2.21 eV. The atoms then move, by 3.2 amu^½ Å in mass-weighted distance, and give 0.43 eV to phonons, so the emission peaks at 1.78 eV. Of that relaxation, 0.15 eV is the correction for the cell's size, mostly for the ions' polarisation beyond it. The motion and its forces are only those within the cell. By the forces that set off that motion, the phonons' mean energy is 20 meV, and so the Huang–Rhys factor is 21. That makes the band 0.22 eV wide at half its height in the cold, and 0.36 eV at 300 K. The two states' parabolas cross 1.8 eV up, which is the classical barrier to capture without light. Any error in HSE06's gap passes into these energies.", "With the Fermi level less than 1.32 eV below the conduction-band bottom its energy is below zero, so it would form until it had pushed the Fermi level back."]}, "run_times": {"this_property": ["Our DFT code, r²SCAN single point, 2 runs (12 atoms): 12 s (3×3×3 k-mesh) and 20 s (5×5×5 k-mesh) on 4 vCPUs (AMD EPYC).", "Our DFT code, r²SCAN single point with band energies (12 atoms, 3×3×3 k-mesh, bands at 73 k-points): 13 s on 16 vCPUs (AMD EPYC).", "Our DFT code, r²SCAN single point with band energies, 2 runs (12 atoms, 3×3×3 k-mesh): 17 s (bands at 23 k-points) and 18 s (bands at 32 k-points) on 4 vCPUs (AMD EPYC).", "Our DFT code, HSE06 single point with band energies, 2 runs (12 atoms, 3×3×3 k-mesh): 82 s (bands at 1 k-point) and 2.7 min (bands at 3 k-points) on 16 vCPUs (AMD EPYC).", "Our DFT code, r²SCAN single point with band energies (12 atoms, 4×4×4 k-mesh, bands at 4 k-points): 11 s on 4 vCPUs (AMD EPYC).", "Our DFT code, r²SCAN DFPT Γ-point phonons, permittivity and Born charges with their ground state (12 atoms, 36 k-points, further k-points of its own for the field's response): 73 s on 16 vCPUs (AMD EPYC).", "pydefect, finite-size charge corrections, 16 runs: 2 to 4 s each on 4 vCPUs (AMD EPYC), summing to 37 s.", "Its runs, timed or not, include those on the perfect crystal, and any on an element, but not those behind its hull of competing phases."]}}